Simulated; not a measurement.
{"defect": "interstitial Ga", "place": "5.9 Å into the amorphous InGaZnO₄ from interface 2, amorphous InGaZnO₄ over amorphous Al₂O₃", "stack": "amorphous Al₂O₃ on amorphous InGaZnO₄", "series": ["interstitial Ga in a stack of amorphous Al₂O₃ on amorphous InGaZnO₄, by its depth at interface 2, amorphous InGaZnO₄ over amorphous Al₂O₃"], "model": "The clean cell has 270 atoms and is 11.0 × 11.0 Å in the plane. It repeats 14 Å of amorphous InGaZnO₄ and 11 Å of amorphous Al₂O₃, with no vacuum. The periodic stack has 14 Å of amorphous InGaZnO₄ and 11 Å of amorphous Al₂O₃, with two abrupt interfaces and no hydrogen. Both glasses were melted and quenched together, with walls to keep their cations from mixing, on the learned potential NEP89, and then annealed on the learned potential PET-MAD, while a restraint kept the layers from polarising along the normal. This one was chosen from 8 that r²SCAN relaxed, by their energies, gaps, built-in fields and odd coordinations. r²SCAN aged it by keeping whichever of 630 local disturbances lowered it, and relaxed its atoms and its period at a fixed area. The disorder of so small a cell leaves a built-in field of about 0.4 V/nm in the amorphous InGaZnO₄, in r²SCAN. It is one model of many possible local structures.", "method": "Plane-wave PAW DFT in our DFT code, with waves that fade out about a cutoff of 510 eV and end at 561, the one k-point (¼, ¼, ¼) and 0.01 eV of Gaussian smearing. The meta-GGA r²SCAN and the screened hybrid HSE06 each relaxed all the atoms, at a fixed lattice. The learned potential PET-MAD, which knows no charge, relaxed 132 starts near this site and proposed 32 forms. Rough neutral single points, and then the relaxed states' orbitals, suggested which charges could be stable with the Fermi level between about -0.2 and 2.9 eV on HSE06's scale below. No charge past ±4 was tried, nor past ±2 in a cell that differs from the clean one only by an O atom or an added H. r²SCAN relaxed the likeliest forms, and some that were built by rule, with the charge +3, +2, +1 or 0. In each charge that it held, it also relaxed any new form among the lowest two that another learned potential found from those forms and 32 or more distortions. That search had two rounds, whose starts and forms are counted together, repeats included. The second had more and other distortions, and handed up to twice as many forms to r²SCAN. HSE06 relaxed the lowest of them and further starts, with the charge +3 or +2. Each charge's lowest state was then solved again, in every functional, with a free spin and a search for lower electronic states. A charge counts only if it stays at the defect. Its periodic images are removed by this study's own solution of Komsa and Pasquarello's model, with a Gaussian charge and a fitted dipole between layers of calculated permittivity, lined up at the far atoms. As a check, HSE06 relaxed each state again in a cell of twice the area, without that search. A layer's band edges are calculated apart, in the same functional on a k-mesh, and lined up by the potential at its inner atoms. They are the bulk material's, and lack a thin layer's confinement, though a monolayer's are those of the lone sheet. A crystal's have r²SCAN's shift from spin–orbit coupling, which nothing else has, and a glass's lie in the tails of its bands. No energy has vibrations or temperature.", "known_errors": "Against 10 measured levels of dangling bonds at Si and SiC under SiO₂, HSE06 was 0.58 eV off on average (28% of the gap). That failed our check, as it did no better between like cases than predicting no change. On Si its +1/0 levels were on average 0.31 eV too low (28%), and its 0/−1 levels 0.13 eV too high (12%). On SiC those of a C adatom over a second-layer C, which may not be the measured centre, were 2.01 eV too high (62%). Against 46 measured levels of main-group defects in bulk crystals, placed in the middle of such stacks' channels, HSE06 gave a value for 43, and was 0.13 eV off on average (7% of the gap). That missed our marks, but beat predicting no change between like cases. Against 24 measured levels of transition metals placed likewise, HSE06 was 0.18 eV off on average (13% of the gap). That passed our check. Against 9 measured levels in insulators, which are less surely assigned, HSE06 gave a value for 7, and was 0.54 eV off on average (8% of the insulator's calculated gap), mostly too low. That missed our marks, but beat predicting no change between like cases. Against 36 measured valence offsets at insulators, HSE06 was 0.73 eV off on average (36% of their size), mostly too low. That missed our marks, but beat predicting no change between like cases. HSE06's isotropic hyperfine couplings were a median of 22% from 9 measured ones. That missed our marks, but beat predicting no change between like cases. This stack's HSE06 barrier for holes from amorphous InGaZnO₄ into amorphous Al₂O₃, as a mean over its interfaces, is 1.21 eV (127%) under one laboratory's measurement, and has the opposite sign, so which side's band edge is the higher is probably wrong here. A 4×4 k-mesh moved r²SCAN's formation energies of seven defects by up to 0.03 eV (about 1%) in a stack on Si that is 12 Å wide, and a Si vacancy's by 0.18 eV (about 5%) in one of 11 Å. The search for forms had one round unless the method says two, and it can miss a lower one, above all in a glass. After one round, a harder search put some charge over 0.1 eV lower in r²SCAN in 18 of 70 random defects, by 0.55 eV on average (19% of those formation energies) and up to 1.3. After two, a third round did so in 8 of 50 others, by 0.47 eV on average (23% of those formation energies) and up to 1.0. A state with fewer than two unpaired electrons had our DFT code's light search for lower electronic states, and its standard one lowered none of 180 such states. In 139 defects, VASP's r²SCAN levels on the same structures differed by 0.02 eV on average (0.8% of the first layer's HSE06 gap).", "notes": ["In HSE06's charge +3 the atoms that have moved or rebonded reach nearly or right across the cell, so that form may need its own periodic images. ", "None of the other charges that were tried gave HSE06 a deep level in that range. This cell can't show a shallow level.", "In HSE06 the valence band of amorphous Al₂O₃ reaches into the gap of amorphous InGaZnO₄, to 0.07 eV, so a level or a Fermi level under that lies in that band."], "conventions": "Edges, levels and orbitals count from each functional's own valence edge of amorphous InGaZnO₄, where that layer comes nearest to the defect. A formation energy has the Fermi level there, and exchanges atoms with α-Ga. A solid element has its r²SCAN structure, a dense k-mesh, and no spin unless it's Cr, Mn, Fe, Co or Ni. A hybrid's energy for a metal is a doubtful zero, as the program often warned there of an unstable state, and its search lowered Co and Ni by 0.1 to 0.3 eV an atom. Atoms keep their numbers in the clean stack. The near atoms' places count from the defect's centre, with z across the layers. Each is at its periodic image nearest that, so a bond may cross the cell's edge. An IAO charge is an atom's charge in our DFT code's intrinsic atomic orbitals.", "band_edges_eV": {"HSE06": {"amorphous InGaZnO₄": {"valence": 0.0, "conduction": 2.62}, "amorphous Al₂O₃": {"valence": 0.07, "conduction": 5.51}}, "HISS": {"amorphous InGaZnO₄": {"valence": 0.0, "conduction": 3.55}, "amorphous Al₂O₃": {"valence": 0.0, "conduction": 6.51}}, "TASK": {"amorphous InGaZnO₄": {"valence": 0.0, "conduction": 2.47}, "amorphous Al₂O₃": {"valence": -0.04, "conduction": 6.08}}, "r²SCAN": {"amorphous InGaZnO₄": {"valence": 0.0, "conduction": 1.51}, "amorphous Al₂O₃": {"valence": 0.04, "conduction": 4.41}}}, "lowest held charges as the Fermi level rises through the gap of amorphous InGaZnO₄": {"HSE06": ["+3"], "HISS": ["+3"], "TASK": ["+3"], "r²SCAN": ["+3"]}, "charge_states": [{"charge": "+3", "formation_energy_eV": {"HSE06": -8.95, "HISS": -10.87, "r²SCAN": -6.41}, "in_HSE06": {"net_spin_moment_mu_B": 0, "atoms": [{"atom": "Ga271", "bonds_angstrom": {"O95": 1.828, "O64": 1.841, "O263": 1.844, "O126": 1.888}, "bond_angles_degrees": [91.1, 105.0, 105.1, 115.9, 117.5, 121.1], "iao_charge": 1.07}, {"atom": "Ga3", "bonds_angstrom": {"O268": 1.783, "O138": 1.866, "O103": 1.887, "O266": 1.929}, "bond_angles_degrees": [87.4, 89.1, 104.3, 111.1, 117.6, 136.1], "iao_charge": 1.01, "iao_charge_in_the_clean_stack": 0.99}, {"atom": "O74", "bonds_angstrom": {"Ga12": 1.866, "Zn44": 1.967, "Zn53": 2.103}, "bond_angles_degrees": [103.2, 111.9, 114.5], "iao_charge": -1.04, "iao_charge_in_the_clean_stack": -0.93}, {"atom": "Ga17", "bonds_angstrom": {"O243": 1.804, "O64": 1.838, "O242": 1.858, "O131": 1.876}, "bond_angles_degrees": [92.1, 103.0, 103.7, 107.6, 109.0, 137.1], "iao_charge": 1.04, "iao_charge_in_the_clean_stack": 1.06}, {"atom": "O95", "bonds_angstrom": {"Ga271": 1.828, "Zn60": 2.09, "In23": 2.128, "Ga13": 2.139}, "bond_angles_degrees": [94.4, 94.6, 108.2, 110.6, 115.2, 127.4], "iao_charge": -0.87, "iao_charge_in_the_clean_stack": -0.9}, {"atom": "O238", "bonds_angstrom": {"Ga19": 1.853, "Ga16": 1.877, "Zn58": 1.981}, "bond_angles_degrees": [100.2, 107.7, 119.9], "iao_charge": -0.91, "iao_charge_in_the_clean_stack": -0.86}, {"atom": "In22", "bonds_angstrom": {"O231": 2.033, "O77": 2.084, "O203": 2.13, "O131": 2.204, "O65": 2.314}, "iao_charge": 1.26, "iao_charge_in_the_clean_stack": 1.23}, {"atom": "O64", "bonds_angstrom": {"Ga17": 1.838, "Ga271": 1.841, "In29": 2.188}, "bond_angles_degrees": [106.4, 117.3, 121.2], "iao_charge": -0.76, "iao_charge_in_the_clean_stack": -0.81}], "new_bonds_angstrom": {"Ga17–O242": 1.86, "In21–O72": 2.35, "In29–O203": 2.45, "In37–O140": 2.23, "In39–O117": 2.26, "Zn53–O74": 2.1, "Zn57–O247": 2.16, "Zn60–O218": 2.24, "O64–Ga271": 1.84, "O95–Ga271": 1.83, "O126–Ga271": 1.89, "O263–Ga271": 1.84}, "broken_bonds_angstrom": {"Ga3–O74": 2.51, "Ga17–O95": 3.84, "Ga17–O238": 2.71, "In22–O64": 2.64, "In23–O140": 3.27, "In25–O117": 2.58, "In30–O242": 3.95, "In39–O72": 3.15, "Zn57–O242": 2.75, "Zn60–O263": 3.24}, "largest_move_of_a_host_atom_angstrom": {"within 5 Å": 1.38, "beyond": 0.77}, "included_correction_for_periodic_images_eV": 0.29, "near_atoms_angstrom": {"Ga271": [0.0, 0.0, 0.0], "O95": [-0.95, 1.29, 0.89], "O64": [1.83, 0.16, -0.03], "O263": [0.11, -1.41, 1.18], "O126": [-0.98, -0.32, -1.58], "O238": [0.46, 1.91, -2.01], "Zn52": [-2.52, -1.58, -0.85], "Ga16": [-1.25, 1.34, -2.51], "Zn60": [-2.5, 0.35, 1.93], "Ga17": [2.64, 1.78, -0.4], "O91": [-1.14, -2.89, -0.87], "In29": [2.59, -0.97, 1.68], "In35": [0.2, -1.94, -2.6], "Ga13": [0.09, 1.9, 2.65], "O245": [1.78, 1.13, 2.61], "Ga10": [-0.23, -1.45, 3.05], "O231": [1.88, -2.41, -1.52], "In23": [-1.36, 3.27, 0.23], "In22": [3.27, -0.98, -1.92], "Ga19": [1.65, 1.34, -3.31], "O131": [3.14, 1.21, -2.12], "O65": [1.74, -0.48, -3.58], "O243": [2.15, 3.51, -0.47], "Zn58": [0.9, 3.84, -1.96], "O203": [4.25, -1.4, -0.07], "O242": [4.24, 1.83, 0.53], "Zn53": [-2.24, -0.65, 4.7], "O77": [4.77, -1.29, -3.34], "O74": [-1.14, -2.0, 5.88], "Zn44": [0.54, -1.28, 6.6], "O138": [1.46, -3.09, 6.06], "O103": [-1.01, -5.21, 4.84], "Ga3": [-0.01, -4.23, 6.11], "Ga12": [-2.08, -2.49, 7.42], "O266": [1.19, 5.26, 6.18], "O268": [-1.06, -4.18, 7.55]}}, "higher_forms_without_the_electronic_search": {"r²SCAN": [{"eV_higher": 0.92, "net_spin_moment_mu_B": 0, "new_bonds_angstrom": {"In30–O130": 2.44, "In33–O242": 2.43, "Zn53–O74": 2.03, "Zn60–O218": 2.05, "O64–Ga271": 1.9, "O82–Al176": 2.16, "O95–Ga271": 1.82, "O126–Ga271": 1.87, "O263–Ga271": 1.8}, "broken_bonds_angstrom": {"Ga3–O74": 2.64, "In30–O242": 3.78, "Zn53–O129": 2.52, "Zn57–O100": 2.53, "Zn60–O95": 3.22, "Zn60–O263": 3.38, "O82–Al149": 2.71}}]}}], "charges_tried_and_not_held": {"HSE06": {"+2": "an electron lay in the stack's own empty states, wholly or in part"}, "r²SCAN": {"+2": "an electron lay in the stack's own empty states, wholly or in part", "+1": "an electron lay in the stack's own empty states, wholly or in part", "0": "an electron lay in the stack's own empty states, wholly or in part"}}, "agreement_of_the_functionals": {"formation_energies_of_one_sign": "1 of 1"}, "run_times": ["r²SCAN relaxation in our DFT code (270 atoms): 71 s on 16 vCPUs (AMD EPYC).", "search of the defect's forms with the learned potential PET-MAD, 2 runs (271 atoms): 521 to 743 s each on 16 vCPUs (AMD EPYC, Intel Xeon).", "r²SCAN single point with a search for lower states in our DFT code (270 atoms): 135 s on 16 vCPUs (AMD EPYC).", "r²SCAN rough single points on the proposed forms in our DFT code, 8 runs (271 atoms): 153 to 179 s each on 16 vCPUs (AMD EPYC 9755).", "r²SCAN relaxation in our DFT code, 11 runs (270 to 271 atoms): 12 to 35 s each on one H100.", "relaxations with a learned potential, and not DFT, 2 runs (271 atoms): 9 to 18 s each on one shared H100.", "r²SCAN single point with a search for lower states in our DFT code (271 atoms): 18 s on one H100.", "HSE06 relaxation in our DFT code (270 atoms): 19 s on one H200.", "HSE06 single point with a search for lower states in our DFT code (270 atoms): 35 s on one H200.", "HSE06 relaxation in our DFT code, 3 runs (271 to 541 atoms): 18 to 78 s each on one H100.", "HSE06 single point with a search for lower states in our DFT code (271 atoms): 42 s on one H100.", "HISS single point with a search for lower states in our DFT code, 2 runs (270 to 271 atoms): 56 to 63 s each on one H100.", "TASK single point with a search for lower states in our DFT code (271 atoms): 13 s on one H100.", "TASK single point with a search for lower states in our DFT code (270 atoms): 129 s on 16 vCPUs (AMD EPYC).", "HSE06 relaxation in our DFT code (540 atoms): 555 s on 60 vCPUs (Intel Xeon)."]}